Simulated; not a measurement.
{"formula": "Sr2Bi", "space_group": "I4/mmm", "property": "shifts of the vibrations at Γ with pressure", "method": {"name": "harmonic modes at Γ, from force constants by displacements in r²SCAN+rVV10, in cells with 2% less and more volume, with the shape and atoms relaxed", "program": "The DFT code, with our own scripts for the modes and their slopes", "known_error": "In our only test on a metal, Sb, the slope was nearly twice the measured one, while in 14 insulators without moments, half of 62 measured slopes, all under 10 cm⁻¹ per GPa, were met within 0.4."}, "notes": ["A Grüneisen parameter is −d ln ν/d ln V, and a slope is that times the frequency over the bulk modulus, both at zero pressure and 0 K.", "Under 50 cm⁻¹ neither a Grüneisen parameter nor a slope counts as a value, since a small error in the forces can change them much.", "In our tests, two codes' Grüneisen parameters differed by up to 0.15 for lines above 170 cm⁻¹, and mostly by up to 0.4 for those from 90 to 150, and none under 90 was compared. For a line near 90 cm⁻¹ that pressure softens fast, they were −5.9 and −4.4.", "In our tests on 20 non-magnetic metals in r²SCAN, 1.5 times the k-points along each axis changed the highest line's Grüneisen parameter by 3% or less in 18, and by 10 and 14% in the other two.", "The k-points can move a metal's low modes far: in our tests a denser mesh raised one by half in one metal, and made a large imaginary one real in another.", "The vibrations are calculated without spin–orbit coupling, which can shift them with such heavy atoms."], "caution": "Some of these results are doubtful; see the notes after them.", "values": {"highest_mode_slope_cm-1_per_GPa": 3.1, "highest_mode_gruneisen_parameter": 0.6, "least_gruneisen_parameter_of_modes_from_50_cm-1": 0.6, "modes": [{"frequency_cm-1": 49, "symmetry": "Eg", "allowed_in": "Raman", "gruneisen_parameter": null, "slope_cm-1_per_GPa": null, "kinetic_energy_and_motion": "Bi 87%"}, {"frequency_cm-1": 68, "symmetry": "Eu", "allowed_in": "infrared", "gruneisen_parameter": 2.9, "slope_cm-1_per_GPa": 7.2, "kinetic_energy_and_motion": "Sr 80%, Bi 20%; stretches Sr–Bi"}, {"frequency_cm-1": 70, "symmetry": "B2u", "allowed_in": "neither Raman nor infrared", "gruneisen_parameter": 1.2, "slope_cm-1_per_GPa": 3.2, "kinetic_energy_and_motion": "Sr 100%"}, {"frequency_cm-1": 82, "symmetry": "A1g", "allowed_in": "Raman", "gruneisen_parameter": 0.9, "slope_cm-1_per_GPa": 2.6, "kinetic_energy_and_motion": "Bi 92%"}, {"frequency_cm-1": 83, "symmetry": "Eg", "allowed_in": "Raman", "gruneisen_parameter": 2.5, "slope_cm-1_per_GPa": 7.6, "kinetic_energy_and_motion": "Sr 87%; stretches Sr–Bi"}, {"frequency_cm-1": 84, "symmetry": "Eu", "allowed_in": "infrared", "gruneisen_parameter": 1.4, "slope_cm-1_per_GPa": 4.1, "kinetic_energy_and_motion": "Sr 74%, Bi 26%"}, {"frequency_cm-1": 103, "symmetry": "A2u", "allowed_in": "infrared", "gruneisen_parameter": 1.5, "slope_cm-1_per_GPa": 5.5, "kinetic_energy_and_motion": "Sr 55%, Bi 45%; stretches Sr–Bi"}, {"frequency_cm-1": 114, "symmetry": "A1g", "allowed_in": "Raman", "gruneisen_parameter": 1.3, "slope_cm-1_per_GPa": 5.2, "kinetic_energy_and_motion": "Sr 92%"}, {"frequency_cm-1": 127, "symmetry": "A2u", "allowed_in": "infrared", "gruneisen_parameter": 1.3, "slope_cm-1_per_GPa": 5.8, "kinetic_energy_and_motion": "Sr 100%"}, {"frequency_cm-1": 139, "symmetry": "Eu", "allowed_in": "infrared", "gruneisen_parameter": 0.6, "slope_cm-1_per_GPa": 3.1, "kinetic_energy_and_motion": "Sr 100%"}], "bulk_modulus_GPa": 27, "percent_change_of_axes_for_1_percent_of_volume": {"a": 0.4, "c": 0.2}}, "structure": {"cell": {"a": 5.083, "c": 17.989}, "sites": [["Sr", "4c", 0, 0.5, 0], ["Sr", "4e", 0, 0, 0.1771], ["Bi", "4e", 0, 0, 0.3646]], "relaxed_in": "r²SCAN+rVV10", "starting_structure": "a calculated one from the Materials Project"}, "ground_state": {"method": "r²SCAN+rVV10", "program": "dft", "energy_above_hull_meV_per_atom": 25, "magnetic_order": "none"}, "notes_on_the_results": {"notes": ["If it's really a metal, free electrons largely hide the infrared lines.", "A separate calculation of its harmonic spectrum, by frozen waves, found no imaginary mode at its own wavevectors."]}, "run_times": {"this_property": ["r²SCAN+rVV10 relaxation in a fixed cell, 5 runs (6 atoms, 392 k-points): from 6 s to 11 s (both of those: 2 steps) on 16 vCPUs (AMD EPYC), summing to 43 s.", "r²SCAN+rVV10 finite-difference Γ-point phonons with their ground state, 3 runs (6 atoms, 392 k-points): 2.2 to 2.7 min each on 16 vCPUs (AMD EPYC), summing to 7.5 min.", "Together these used 2.2 vCPU-hours."]}}